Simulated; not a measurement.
{"material": "amorphous SiO₂/largely crystalline HfO₂ with an oxide layer of Y", "family": "dipole layers between amorphous silica and largely crystalline hafnia", "design": {"dopant": "Y", "codopant": null, "share": 50}, "added_cations_1e14_per_cm2": {"Y": 7.26}, "method": "Learned potentials made this structure. NEP89 quenched the two films, and PET-MAD relaxed them, and then, with every mass set to 25 u, melted the middle of the stack at 5000 K, held it at 3200 K for 4.5 ps, cooled it to 1400 K in 9 ps and then to 100 K, and relaxed it. r²SCAN at 500 eV (PAW, Γ point, dipole correction) then relaxed it for up to 12 steps, towards 0.12 eV/Å. Atoms tagged 0 stayed where the potentials put them, and those tagged 2 moved as one body. The undoped stacks' and crystalline oxides' values were calculated beforehand in the DFT code, with the same PAW files. A threshold shift is the vacuum step of a blank, which is the same stack with a layer of HfO₂, less this stack's.", "check_against_measurements": "This method missed its check: for six elements, differences between mean shifts were 0.32 V off, where 0.25 was allowed and predicting no change gives 0.44. That supports a large change's direction, and not its size. The other quantities are unchecked. Measured with Y alone, in other stacks: −0.14 V for 0.1 nm of its oxide, and −0.22 V for 0.7 nm (Zheng et al., IEEE Transactions on Electron Devices, 2022).", "limits": "There is no silicon channel, gate metal or fixed charge, and the layer was put at the interface by hand. The potentials have no explicit long-range electrostatics. PET-MAD's energies favour large dipoles more than r²SCAN's do, so it probably exaggerates differences between layers. The slab's free faces can set its gap. The melt's height is fixed by an assumed volume for each oxide, which the added thickness mostly repeats.", "note": "This is one small glass. Its step scatters from glass to glass by 0.6 to 1.2 V, depending on the layer, so only the mean of many is a prediction. A state's shares are as the DFT code divides it among the atoms, and another division would give other shares.", "zero_of_the_shifts": "The blank only adds HfO₂ to HfO₂, which should shift nothing, yet its vacuum step lies 0.26 ± 0.05 V from that of the stack with no layer, for an unknown cause. So the zero of these shifts is unsure by about that much, and those from the blank were mostly more negative than the measured ones.", "threshold_shift_of_all_cells_V": {"mean": -0.468, "standard_error": 0.07, "cells": 128, "mean_from_the_stack_with_no_layer": -0.203}, "r2SCAN": {"vacuum_step_hafnia_less_silica_eV": -1.042, "slab_gap_eV": 4.521, "highest_filled_state_shares": {"O": 0.95, "Si": 0.01, "Hf": 0.04, "Y": 0.0}, "lowest_empty_state_shares": {"O": 0.45, "Si": 0.01, "Hf": 0.5, "Y": 0.05}, "threshold_shift_V": 0.246, "largest_force_left_eV_per_angstrom": 0.237, "dopants": {"Y": {"effective_coordination_number": 4.89, "oxygen_bond_angstrom": 2.251, "share_of_its_oxygens_on_Si": 0.41, "share_of_its_oxygens_on_Hf": 0.66}}, "Si_O_Si_bridges": 41, "oxygens_on_one_Si": 14, "O_O_bonds": 0}, "structure_from_the_learned_potentials": {"cell_angstrom": [10.5, 10.5, 29.0], "elements": "O Si O O Si O O O Si O O O Si Si O O Si O O Si Si Si O O O O O O O Si Si O O Si O Si Si O Si O O O O O O O Si O O Si O Si O Si O Si O O O Si O O O Si O O Si Si O O O O O O Hf O O Hf O Hf O Hf O O Hf O O O O O O Hf O O Hf Hf O O Hf O Hf O O O O O O Hf Hf Hf O Hf O Hf Hf O Hf O O O O Hf O O O Hf Hf O O Hf O O O Hf O O Hf O O O Hf O O O O Y O O Y O O O O Y O Y Y O O Y Y O O Y", "tags": "11101001111001111000000001101101110011010000100011111010011010010000101122212222121121212211212111112211211111222112112211221221122212111222122111111111111111111111", "positions_angstrom": [[3.058, 9.054, 11.82], [9.491, 9.565, 12.057], [5.931, 6.098, 9.057], [5.727, 4.44, 7.254], [1.736, 8.154, 11.746], [9.86, 3.636, 5.854], [4.069, 10.345, 7.593], [7.283, 7.876, 10.331], [8.921, 10.17, 16.72], [7.01, 3.958, 9.713], [5.774, 7.712, 12.566], [3.89, 1.062, 5.25], [5.192, 7.603, 6.038], [5.809, 1.069, 10.892], [0.836, 4.721, 9.861], [3.183, 5.841, 9.153], [1.569, 6.085, 9.274], [2.062, 2.992, 5.603], [9.553, 6.292, 6.012], [6.739, 4.906, 8.412], [4.602, 10.347, 6.048], [10.162, 10.208, 6.48], [0.714, 2.523, 7.79], [4.682, 3.587, 5.166], [3.867, 2.398, 7.509], [0.657, 9.404, 11.942], [6.402, 7.221, 15.016], [0.279, 1.008, 5.683], [8.825, 2.152, 9.034], [8.396, 8.616, 9.358], [3.622, 2.554, 5.889], [1.388, 7.311, 10.348], [4.636, 1.727, 11.798], [5.871, 8.374, 11.035], [6.201, 0.14, 6.215], [4.479, 6.776, 8.882], [2.199, 6.908, 14.491], [0.585, 1.916, 10.237], [4.22, 1.172, 8.535], [3.104, 1.018, 9.654], [7.399, 4.626, 5.278], [4.439, 8.884, 5.34], [8.222, 4.952, 7.725], [5.248, 6.187, 5.244], [5.66, 1.337, 9.29], [1.017, 6.368, 7.72], [5.783, 4.693, 5.661], [9.318, 7.638, 8.348], [9.314, 3.512, 11.212], [0.469, 3.483, 10.852], [1.598, 7.088, 12.971], [5.159, 7.868, 14.166], [8.88, 8.267, 12.778], [8.778, 4.847, 6.178], [5.957, 9.991, 11.197], [7.301, 9.563, 6.718], [8.658, 9.953, 5.939], [4.859, 9.394, 14.624], [9.216, 0.514, 12.716], [10.303, 7.266, 7.104], [7.212, 1.936, 11.264], [10.142, 0.188, 8.034], [4.367, 7.405, 7.409], [8.085, 2.897, 10.25], [7.586, 9.566, 8.32], [0.325, 8.695, 6.45], [10.347, 1.604, 8.802], [0.586, 2.57, 6.175], [10.136, 3.654, 14.406], [6.732, 8.081, 6.315], [9.182, 9.55, 10.411], [4.656, 7.912, 10.05], [8.803, 9.417, 21.82], [5.303, 6.694, 22.019], [1.804, 8.168, 23.404], [7.017, 5.421, 20.17], [3.545, 1.772, 23.828], [0.05, 0.332, 22.298], [5.296, 4.165, 21.822], [0.05, 5.581, 22.305], [5.38, 10.281, 18.189], [5.305, 8.167, 23.409], [1.921, 1.195, 13.755], [10.396, 3.008, 19.398], [7.051, 0.33, 22.306], [1.698, 5.061, 17.82], [7.049, 1.77, 23.834], [7.053, 0.055, 20.172], [0.053, 9.463, 23.772], [1.801, 6.694, 22.017], [4.844, 4.776, 17.793], [3.609, 0.866, 18.483], [1.8, 1.444, 22.012], [6.281, 1.992, 16.805], [8.797, 2.917, 23.409], [1.65, 9.261, 19.766], [3.38, 8.125, 19.522], [3.535, 5.15, 20.063], [5.797, 0.555, 15.514], [7.336, 3.107, 19.394], [1.798, 2.916, 23.406], [7.056, 9.464, 23.782], [8.768, 0.605, 18.132], [5.436, 7.499, 18.018], [3.553, 7.024, 23.828], [1.94, 8.177, 15.466], [10.31, 0.298, 16.172], [1.597, 3.133, 14.141], [0.289, 1.859, 17.729], [8.859, 4.47, 19.614], [0.05, 1.769, 23.83], [3.551, 5.581, 22.303], [8.802, 6.694, 22.018], [5.525, 8.818, 19.588], [1.6, 4.178, 19.655], [8.8, 1.447, 22.016], [10.243, 4.88, 16.223], [0.076, 8.136, 19.583], [3.555, 9.466, 23.78], [0.054, 7.021, 23.833], [8.971, 8.724, 17.432], [8.979, 9.328, 19.643], [5.308, 9.414, 21.823], [5.301, 1.443, 22.02], [1.509, 2.54, 16.136], [8.804, 8.168, 23.406], [7.05, 5.579, 22.307], [0.096, 5.394, 20.243], [7.195, 4.359, 13.188], [3.55, 0.33, 22.302], [7.041, 4.212, 23.783], [1.807, 9.415, 21.819], [3.431, 0.086, 20.238], [5.297, 2.918, 23.408], [7.395, 8.082, 19.494], [0.093, 0.148, 20.175], [5.449, 4.22, 19.647], [8.792, 4.166, 21.825], [7.055, 7.02, 23.834], [1.798, 4.165, 21.823], [6.803, 1.405, 18.61], [0.043, 4.212, 23.779], [3.546, 4.215, 23.78], [4.916, 2.31, 19.152], [8.966, 5.512, 17.932], [3.566, 3.351, 16.677], [8.946, 6.128, 15.442], [1.854, 10.369, 17.959], [7.519, 7.055, 17.232], [1.559, 5.498, 15.079], [9.568, 3.133, 16.936], [2.304, 2.489, 18.568], [3.828, 1.031, 16.334], [7.922, 6.499, 13.588], [3.598, 3.586, 14.507], [5.295, 3.366, 13.152], [3.492, 6.531, 18.101], [6.375, 1.76, 14.071], [3.866, 6.852, 14.323], [1.979, 10.36, 15.552], [8.494, 2.428, 13.471], [1.436, 3.421, 12.111], [7.619, 10.244, 15.794], [2.442, 0.63, 11.603]]}, "structure_after_r2SCAN": {"cell_angstrom": [10.5, 10.5, 29.0], "elements": "O Si O O Si O O O Si O O O Si Si O O Si O O Si Si Si O O O O O O O Si Si O O Si O Si Si O Si O O O O O O O Si O O Si O Si O Si O Si O O O Si O O O Si O O Si Si O O O O O O Hf O O Hf O Hf O Hf O O Hf O O O O O O Hf O O Hf Hf O O Hf O Hf O O O O O O Hf Hf Hf O Hf O Hf Hf O Hf O O O O Hf O O O Hf Hf O O Hf O O O Hf O O Hf O O O Hf O O O O Y O O Y O O O O Y O Y Y O O Y Y O O Y", "tags": "11101001111001111000000001101101110011010000100011111010011010010000101122212222121121212211212111112211211111222112112211221221122212111222122111111111111111111111", "positions_angstrom": [[3.17, 9.145, 11.749], [9.592, 9.559, 11.985], [5.92, 6.084, 9.067], [5.727, 4.44, 7.254], [1.875, 8.209, 11.689], [9.86, 3.636, 5.854], [4.069, 10.345, 7.593], [7.338, 7.825, 10.285], [9.642, 10.191, 16.15], [7.029, 3.98, 9.724], [5.835, 7.676, 12.455], [3.89, 1.062, 5.25], [5.192, 7.603, 6.038], [5.886, 1.021, 10.793], [0.873, 4.737, 9.84], [3.204, 5.825, 9.145], [1.594, 6.089, 9.262], [2.062, 2.992, 5.603], [9.553, 6.292, 6.012], [6.739, 4.906, 8.412], [4.602, 10.347, 6.048], [10.162, 10.208, 6.48], [0.714, 2.523, 7.79], [4.682, 3.587, 5.166], [3.867, 2.398, 7.509], [0.754, 9.404, 11.879], [6.698, 7.211, 14.802], [0.279, 1.008, 5.683], [8.832, 2.166, 9.012], [8.423, 8.619, 9.335], [3.622, 2.554, 5.889], [1.466, 7.322, 10.339], [4.657, 1.663, 11.607], [5.931, 8.365, 10.954], [6.201, 0.14, 6.215], [4.479, 6.776, 8.882], [2.466, 6.915, 14.45], [0.59, 1.92, 10.224], [4.22, 1.172, 8.535], [3.046, 1.041, 9.57], [7.399, 4.626, 5.278], [4.439, 8.884, 5.34], [8.222, 4.952, 7.725], [5.248, 6.187, 5.244], [5.692, 1.282, 9.199], [1.017, 6.368, 7.72], [5.783, 4.693, 5.661], [9.318, 7.638, 8.348], [9.367, 3.592, 11.13], [0.5, 3.494, 10.823], [1.874, 7.185, 12.953], [5.397, 7.824, 14.071], [9.001, 8.237, 12.676], [8.778, 4.847, 6.178], [6.088, 9.961, 11.118], [7.301, 9.563, 6.718], [8.658, 9.953, 5.939], [5.069, 9.33, 14.613], [9.359, 0.53, 12.58], [10.303, 7.266, 7.104], [7.237, 1.92, 11.178], [10.142, 0.188, 8.034], [4.367, 7.405, 7.409], [8.133, 2.926, 10.25], [7.586, 9.566, 8.32], [0.325, 8.695, 6.45], [10.347, 1.604, 8.802], [0.586, 2.57, 6.175], [10.374, 3.402, 14.362], [6.732, 8.081, 6.315], [9.242, 9.544, 10.358], [4.681, 7.931, 10.012], [9.701, 9.78, 21.225], [6.201, 7.057, 21.424], [2.702, 8.531, 22.81], [7.921, 5.759, 19.514], [4.443, 2.135, 23.234], [0.948, 0.695, 21.704], [6.194, 4.528, 21.228], [0.948, 5.944, 21.711], [6.294, 10.768, 17.529], [6.203, 8.53, 22.815], [2.387, 1.259, 13.652], [11.415, 3.252, 19.198], [7.949, 0.693, 21.711], [2.965, 5.321, 17.323], [7.947, 2.133, 23.239], [7.875, 0.458, 19.542], [0.951, 9.826, 23.177], [2.699, 7.056, 21.422], [5.903, 5.336, 17.214], [4.445, 1.287, 17.961], [2.698, 1.807, 21.418], [7.476, 2.157, 15.961], [9.695, 3.28, 22.815], [2.477, 9.518, 19.209], [4.16, 8.431, 18.963], [4.471, 5.515, 19.549], [6.326, 0.464, 15.312], [8.08, 3.34, 19.122], [2.696, 3.279, 22.811], [7.954, 9.826, 23.187], [9.568, 0.672, 17.568], [6.221, 8.145, 17.444], [4.451, 7.387, 23.234], [2.386, 8.131, 15.51], [11.063, 0.227, 15.644], [1.933, 3.122, 14.045], [1.031, 1.924, 17.716], [9.768, 4.562, 19.035], [0.948, 2.132, 23.235], [4.449, 5.944, 21.709], [9.7, 7.057, 21.423], [6.312, 9.335, 19.074], [2.553, 4.586, 19.151], [9.698, 1.81, 21.422], [10.462, 4.826, 15.828], [0.876, 8.474, 19.055], [4.453, 9.829, 23.186], [0.952, 7.384, 23.238], [9.509, 8.783, 16.934], [9.692, 9.54, 19.074], [6.206, 9.777, 21.229], [6.199, 1.806, 21.425], [1.952, 2.832, 16.061], [9.702, 8.53, 22.812], [7.948, 5.942, 21.712], [0.968, 5.712, 19.631], [7.38, 4.205, 13.133], [4.448, 0.693, 21.708], [7.939, 4.575, 23.189], [2.705, 9.778, 21.224], [4.502, 0.337, 19.649], [6.195, 3.281, 22.814], [8.079, 8.41, 19.193], [0.943, 0.552, 19.486], [6.339, 4.609, 19.079], [9.69, 4.529, 21.231], [7.953, 7.383, 23.24], [2.696, 4.528, 21.228], [7.775, 1.831, 17.905], [0.941, 4.575, 23.185], [4.444, 4.578, 23.186], [5.795, 2.806, 18.166], [9.795, 5.812, 17.493], [4.213, 3.825, 16.334], [9.077, 5.952, 15.061], [2.666, 10.714, 17.508], [8.04, 7.066, 16.886], [1.707, 5.518, 14.878], [9.981, 3.274, 17.196], [3.168, 2.784, 18.28], [4.532, 1.366, 15.895], [8.032, 6.369, 13.264], [3.878, 3.773, 14.183], [5.515, 3.245, 12.868], [4.397, 7.007, 17.398], [6.429, 1.483, 13.689], [4.147, 6.767, 14.362], [2.705, 10.328, 15.272], [8.587, 2.184, 13.778], [1.516, 3.408, 12.042], [8.339, 10.377, 15.213], [2.452, 0.694, 11.515]]}, "run_times": ["melt and quench of 2 cells with the learned potential PET-MAD, 64 runs (164 atoms): 2,638 to 8,267 s each on 4 vCPUs (AMD EPYC, Intel Xeon).", "r²SCAN relaxation, 128 runs (164 atoms): 107 to 719 s each on 16 vCPUs (AMD EPYC, Intel Xeon).", "HSE06 single point, 4 runs (164 atoms): 399 to 619 s each on 16 vCPUs (AMD EPYC, Intel Xeon)."]}